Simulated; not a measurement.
{"formula": "MnZn3", "space_group": "P6_3/mmc", "property": "Bader charges", "method": {"name": "r²SCAN, with Bader's analysis of the density", "program": "our DFT code", "known_error": "In our tests on over 100 crystals, our DFT code's and VASP's mean charges of an element differed by 0.01 e in the median, and by about 0.3 e at most, in perchlorates, where our DFT code's match a calculation with all the electrons."}, "notes": ["A Bader charge is not an oxidation state: in a salt it's usually smaller, and in an alloy it also counts how the atoms share the space.", "Our own script averages the atoms' charges, and gives any maximum of the density on a bond between two like atoms of a non-metal or metalloid to those atoms.", "Electrons between the atoms, as in an electride, count as an atom's unless the density has a maximum there.", "The remaining notes are on the crystal's structure and ground state.", "r²SCAN can give a metal moments that are too large, or that the real one lacks, and can choose the wrong order."], "structure": {"cell": {"a": 5.474, "c": 4.309}, "sites": [["Mn", "2c", "1/3", "2/3", 0.25], ["Zn", "6h", 0.8331, 0.6662, 0.25]], "relaxed_in": "r²SCAN", "starting_structure": "a calculated one from the Open Quantum Materials Database"}, "values": {"mean_charges_e": {"Mn": 0.47, "Zn": -0.16}, "mean_basin_volumes_Å3": {"Mn": 12.8, "Zn": 14.4}}, "ground_state": {"method": "r²SCAN", "program": "our DFT code", "energy_above_hull_meV_per_atom": 0, "magnetic_order": "ferromagnetic"}, "run_times": {"this_property": ["Our DFT code, r²SCAN single point with Bader charges (8 atoms, 972 k-points, spin-polarised): 70 s on 4 vCPUs (AMD EPYC)."]}}